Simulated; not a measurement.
{"series": "Films of SnAs (space group Fm-3m) with diffuse faces", "what_changes": "the face and the current's direction", "about": "These values are gathered from the members' own records, and the series may have further members that aren't given here. A pair of members is compared in the methods that have both. The methods disagree on it if two put it in opposite orders, each by more than any stated margin, and it's otherwise too close to tell if one is within that margin. Signs are counted likewise. A percentage is null where the mean size is within the margin. Agreement between methods doesn't show that they're right.", "quantities": [{"quantity": "the resistivity at 10 nm and 295 K, in µΩ cm", "methods_and_checks": ["Plane-wave PAW DFT, on perfect crystals, each at its functional's own 0 K lattice. Each film or square line is a flawless single crystal at 295 K, with the bulk's bands, and with walls that are assumed to scatter every electron diffusely. Grain boundaries, liners, surface states and confinement are left out, so the narrowest widths only show that model's limit. It's solved in the relaxation-time approximation, in which each state takes the transport time of the nearest patch of the Fermi surface in the bulk's full Boltzmann solution for scattering by phonons. A mean is over 192 evenly spread orientations, as for long grains in series. This model passed its lab check on elemental metals' films. With diffuse faces the main method differed from 16 measured rises in resistivity of thin single-crystal films, of 6 elemental metals and nearly all from one laboratory, by 39% on average (12 too low), where our limit for passing is 50%, and gave about half of the one magnet's. It differed from 12 less certain values by a factor of 1.5 on average. An earlier study of this model missed a stricter limit on more films. Lines are unchecked. No compound has a firm check. The indices count a conventional cell whose a, b and c are 5.75, 5.75 and 5.75 Å. In r²SCAN, PBEsol, RPBE and r²SCAN with spin–orbit coupling the program warned that its phonons hadn't converged with their meshes."], "members": [{"member": "(001), with the current along [110]", "r²SCAN": 11.8, "PBEsol": 9.77, "RPBE": 13.8, "r²SCAN with spin–orbit coupling": 12.1}, {"member": "(001), with the current at right angles to [110]", "r²SCAN": 11.8, "PBEsol": 9.77, "RPBE": 13.8, "r²SCAN with spin–orbit coupling": 12.1}, {"member": "(110), with the current along [1-10]", "r²SCAN": 17.3, "PBEsol": 15.2, "RPBE": 19.4, "r²SCAN with spin–orbit coupling": 17.6}, {"member": "(110), with the current at right angles to [1-10]", "r²SCAN": 12.3, "PBEsol": 10.2, "RPBE": 14.2, "r²SCAN with spin–orbit coupling": 12.5}, {"member": "(111), with the current along [10-1]", "r²SCAN": 15.8, "PBEsol": 13.8, "RPBE": 17.9, "r²SCAN with spin–orbit coupling": 16.1}, {"member": "(111), with the current at right angles to [10-1]", "r²SCAN": 15.8, "PBEsol": 13.8, "RPBE": 17.9, "r²SCAN with spin–orbit coupling": 16.1}], "agreement": {"margin": 0.1, "all methods": {"on_each_member's_sign": {"agree": 6, "disagree": 0}, "on_each_pair's_order": {"agree": 13, "disagree": 0, "too_close_to_tell": 2}}, "PBEsol against r²SCAN": {"on_each_member's_sign": {"agree": 6, "disagree": 0}, "on_each_pair's_order": {"agree": 13, "disagree": 0, "too_close_to_tell": 2}, "mean_difference": -2.04, "mean_absolute_difference_as_percent_of_the_mean_size": 14.5, "mean_absolute_difference_in_changes_between_members_as_percent_of_their_mean_size": 1.9}, "RPBE against r²SCAN": {"on_each_member's_sign": {"agree": 6, "disagree": 0}, "on_each_pair's_order": {"agree": 13, "disagree": 0, "too_close_to_tell": 2}, "mean_difference": 2.03, "mean_absolute_difference_as_percent_of_the_mean_size": 14.4, "mean_absolute_difference_in_changes_between_members_as_percent_of_their_mean_size": 3.3}, "r²SCAN with spin–orbit coupling against r²SCAN": {"on_each_member's_sign": {"agree": 6, "disagree": 0}, "on_each_pair's_order": {"agree": 13, "disagree": 0, "too_close_to_tell": 2}, "mean_difference": 0.283, "mean_absolute_difference_as_percent_of_the_mean_size": 2.0, "mean_absolute_difference_in_changes_between_members_as_percent_of_their_mean_size": 1.2}}}]}